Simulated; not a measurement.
{"material": "PtSTe on MoTeS", "family": "stacked monolayers of transition-metal dichalcogenides", "design": {"first": "MoTeS", "second": "PtSTe"}, "what": "The band offsets of one monolayer on another. The barrier for an electron is the second sheet's conduction edge less the first's, and for a hole the first's valence edge less the second's. Where a sheet's two faces are of different elements, the one named last faces the other sheet. A polar sheet's free structure may be given either way up. No sheet's stability was tested. Structures are Cartesian, in Å.", "method": "Each free sheet is relaxed in r²SCAN+rVV10 within its structure type, after a rough relaxation in PBEsol. Its band edges against the vacuum are HSE06's, with r²SCAN's shift by spin–orbit coupling. A slightly strained common cell, relaxed in r²SCAN+rVV10, adds the dipole that joining makes. It stands for a twisted or incommensurate stack, on which the spacing and binding depend. The sheets' mixing of states and screening of each other are left out, as are excitons, and an alloy is one ordered cell. All is in VASP, without spin polarisation.", "check_against_measurements": {"summary": "Five measured barriers for electrons, all between dichalcogenides of Mo, W or Pt, were missed by 0.07 eV on average, and the difference between two that share a sheet by 0.13 eV, against 0.29 for predicting no change. Three are differences of excitons' energies that neglect their binding, so are probably too small (Baranowski 2017, Catanzaro 2023, Zhao 2024), one is converted from a valence offset (Li 2021, with Goryca 2019's gaps), and the only one from tunnelling spectra was missed by 0.26 eV (Zhang 2025). No polar sheet, no sheet of Zr, Hf or Pd, and no gap or binding energy was checked.", "properties": {"barrier for electrons": {"bar": "missed, with only five measured junctions and four independent changes, where it asks for six of each (their error in a change was 0.13 eV, against 0.29 for predicting none)", "least_change_taken_as_resolved": "0.3 eV"}}, "failed": {"barrier for holes": "an error in a change of 1.12 eV, against a bar of 0.35 and 1.07 for predicting no change, mostly through three doubtful measurements among nine"}}, "first": {"name": "MoTeS", "formula": "MoTeS", "structure_type": "trigonal prisms, like MoS₂", "edges_against_the_facing_vacuum_eV": {"r2SCAN": {"valence": -6.036, "conduction": -4.918}, "HSE06": {"valence": -6.316, "conduction": -4.807}, "HSE06_with_spin_orbit_shift": {"valence": -6.302, "conduction": -4.812}}, "edges_in_this_cell's_zone": ["0.06 Å⁻¹ from Γ", "K"], "gap_eV": 1.49, "least_direct_gap_eV": 1.747, "vacuum_rise_from_far_to_facing_side_eV": 1.564, "before_relaxing": {"symbols": ["S", "Mo", "Te"], "cell": [[3.1571, 0.0, 0.0], [-1.57855, 2.734129, 0.0], [0.0, 0.0, 17.622371]], "positions": [[-0.0, 1.822753, 7.0], [0.0, 0.0, 8.576602], [-0.0, 1.822753, 10.622371]]}, "relaxed": {"symbols": ["S", "Mo", "Te"], "cell": [[3.353592, 0.0, 0.0], [-1.676796, 2.904296, 0.0], [0.0, 0.0, 17.358721]], "positions": [[-0.0, 1.936197, 7.0], [-0.0, 0.0, 8.468787], [-0.0, 1.936197, 10.358721]]}}, "second": {"name": "PtSTe", "formula": "PtTeS", "structure_type": "octahedra, like CdI₂", "edges_against_the_facing_vacuum_eV": {"r2SCAN": {"valence": -4.989, "conduction": -3.911}, "HSE06": {"valence": -5.158, "conduction": -3.717}, "HSE06_with_spin_orbit_shift": {"valence": -4.976, "conduction": -3.746}}, "edges_in_this_cell's_zone": ["Γ", "K"], "gap_eV": 1.23, "least_direct_gap_eV": 1.786, "vacuum_rise_from_far_to_facing_side_eV": -1.621, "before_relaxing": {"symbols": ["S", "Pt", "Te"], "cell": [[3.4463, 0.0, 0.0], [-1.72315, 2.984583, 0.0], [0.0, 0.0, 17.243592]], "positions": [[-0.0, 1.989722, 7.0], [0.0, 0.0, 8.359818], [1.72315, 0.994861, 10.243592]]}, "relaxed": {"symbols": ["S", "Pt", "Te"], "cell": [[3.755893, 0.0, 0.0], [-1.877947, 3.252699, 0.0], [0.0, 0.0, 16.6527]], "positions": [[-0.0, 2.168466, 7.0], [-0.0, 0.0, 8.208981], [1.877947, 1.084233, 9.6527]]}}, "alignment": "type II, with electrons in MoTeS and holes in PtSTe, 0.42 eV apart", "barriers_from_first_into_second_eV": {"electron": 0.805, "hole": -1.065}, "stack": {"principal_strains": [[-0.0149, -0.0149], [0.0156, 0.0156]], "spacing_A": 3.583, "rigid_binding_meV_per_A2": 16.81, "rise_of_second_sheet_by_the_dipole_eV": -0.261, "before_relaxing": {"symbols": ["S", "Mo", "Te", "S", "Mo", "Te", "S", "Mo", "Te", "S", "Mo", "Te", "S", "Pt", "Te", "S", "Pt", "Te", "S", "Pt", "Te"], "cell": [[6.607061, 0.0, 0.0], [-3.303531, 5.721883, 0.0], [0.0, 0.0, 23.503421]], "positions": [[-0.0, 1.907294, 10.358721], [0.0, 0.0, 8.889934], [-0.0, 1.907294, 7.0], [-1.651765, 4.768236, 10.358721], [-1.651765, 2.860942, 8.889934], [-1.651765, 4.768236, 7.0], [3.30353, 1.907294, 10.358721], [3.30353, 0.0, 8.889934], [3.30353, 1.907294, 7.0], [1.651765, 4.768236, 10.358721], [1.651765, 2.860942, 8.889934], [1.651765, 4.768236, 7.0], [2.512353, 0.17, 16.503421], [3.61353, 2.077294, 15.29444], [1.411176, 2.077295, 13.850721], [-0.791177, 2.077295, 16.503421], [0.31, 3.984589, 15.29444], [-1.892354, 3.984589, 13.850721], [2.512353, 3.984589, 16.503421], [0.31, 0.17, 15.29444], [4.714707, 0.17, 13.850721]]}, "relaxed": {"symbols": ["S", "Mo", "Te", "S", "Mo", "Te", "S", "Mo", "Te", "S", "Mo", "Te", "S", "Pt", "Te", "S", "Pt", "Te", "S", "Pt", "Te"], "cell": [[6.607061, 0.0, 0.0], [-3.303531, 5.721883, 0.0], [0.0, 0.0, 23.577826]], "positions": [[-0.004078, 1.907412, 10.403653], [-0.001345, 0.000105, 8.914085], [-0.000647, 1.907176, 7.000865], [-1.649764, 4.773832, 10.393931], [-1.652444, 2.86227, 8.914294], [-1.652002, 4.768367, 7.0], [3.304802, 1.908047, 10.407471], [3.305111, 0.000762, 8.913617], [3.303392, 1.907242, 7.001286], [1.652108, 4.761561, 10.399782], [1.651091, 2.858525, 8.91424], [1.651488, 4.767779, 7.000488], [2.512059, 0.168721, 16.577826], [3.613149, 2.076794, 15.396876], [1.416591, 2.078013, 13.981543], [-0.78839, 2.078157, 16.577566], [0.310472, 3.984116, 15.389871], [-1.894815, 3.976982, 13.98795], [2.512406, 3.987121, 16.577805], [0.310179, 0.170233, 15.388218], [4.711815, 0.17644, 13.983974]]}}, "run_times": ["r²SCAN+rVV10 relaxation of a free sheet in VASP, on 10×10 k-points (3 atoms): 472 s on 16 vCPUs (Intel Xeon).", "r²SCAN and HSE06 bands of a free sheet in VASP, on 18×18 k-points (3 atoms): 262 s on 16 vCPUs (Intel Xeon).", "r²SCAN bands of a free sheet with spin–orbit coupling in VASP, on 36×36 k-points (3 atoms): 470 s on 16 vCPUs (Intel Xeon).", "r²SCAN+rVV10 relaxation of a free sheet in VASP, on 8×8 k-points (3 atoms): 341 s on 16 vCPUs (Intel Xeon).", "r²SCAN and HSE06 bands of a free sheet in VASP, on 12×12 k-points (3 atoms): 122 s on 16 vCPUs (AMD EPYC).", "r²SCAN bands of a free sheet with spin–orbit coupling in VASP, on 24×24 k-points (3 atoms): 206 s on 16 vCPUs (Intel Xeon).", "r²SCAN+rVV10 search for the stack's spacing in VASP, on 4×4 k-points (21 atoms): 859 s on 16 vCPUs (AMD EPYC).", "r²SCAN+rVV10 relaxation of the stack in VASP, on 4×4 k-points (21 atoms): 858 s on 16 vCPUs (AMD EPYC).", "r²SCAN+rVV10 energy and dipole of the stack in VASP, on 4×4 k-points (21 atoms): 352 s on 16 vCPUs (Intel Xeon).", "r²SCAN+rVV10 energy and dipole of the stack's lower sheet in VASP, on 4×4 k-points (12 atoms): 255 s on 16 vCPUs (AMD EPYC).", "r²SCAN+rVV10 energy and dipole of the stack's upper sheet in VASP, on 4×4 k-points (9 atoms): 104 s on 16 vCPUs (Intel Xeon)."]}